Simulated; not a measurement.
{"formula": "Ca2LaMg2In2", "space_group": "R-3m", "property": "electric field gradients and quadrupole couplings", "method": {"name": "r²SCAN", "program": "dft", "known_error": "These runs use the DFT code's usual PAW data, as the ground state did."}, "notes": ["The gradients are for atoms at rest. Vzz is the tensor's principal value of largest size. A coupling is the size of eQVzz/h, for the isotope's tabulated quadrupole moment Q (Stone, IAEA, INDC(NDS)-0833, 2021).", "Spin–orbit coupling is left out, which can move the gradients at and beside In. In our tests it moved some heavy elements' by next to nothing, and Bi's in Bi₂Se₃ by over half.", "The gradients are those of the magnetic state, whose order, uneven filling of the orbitals or slight distortion can give a site a gradient or an asymmetry that the structure's symmetry forbids. Where it makes a site's atoms differ, the largest is given. An NQR line leaves out the hyperfine field of that order, which would split it.", "The remaining notes are on the crystal's structure and ground state.", "r²SCAN can give a metal moments that are too large, or that the real one lacks, and can choose the wrong order."], "caution": "Some of these results are doubtful; see the notes after them.", "values": {"sites": {"Ca": {"Vzz_1e21_V_per_m2": -0.55, "asymmetry": 0.0, "isotope": "43Ca", "quadrupole_coupling_size_MHz": 0.541, "highest_NQR_line_MHz": 0.116}, "La": {"Vzz_1e21_V_per_m2": -0.74, "asymmetry": 0.0, "isotope": "139La", "quadrupole_coupling_size_MHz": 3.67, "highest_NQR_line_MHz": 0.787}, "Mg": {"Vzz_1e21_V_per_m2": 2.43, "asymmetry": 0.0, "isotope": "25Mg", "quadrupole_coupling_size_MHz": 11.7, "highest_NQR_line_MHz": 3.51}, "In": {"Vzz_1e21_V_per_m2": 2.85, "asymmetry": 0.0, "Vzz_axis": "along c", "isotope": "115In", "quadrupole_coupling_size_MHz": 53.3, "highest_NQR_line_MHz": 8.88}}}, "structure": {"cell": {"a": 5.045, "c": 28.389}, "sites": [["Ca", "6c", 0, 0, 0.1304], ["La", "3a", 0, 0, 0], ["Mg", "6c", 0, 0, 0.4007], ["In", "6c", 0, 0, 0.2609]], "relaxed_in": "r²SCAN", "starting_structure": "a calculated one from the Alexandria database"}, "ground_state": {"method": "r²SCAN", "program": "dft", "energy_above_hull_meV_per_atom": 56, "magnetic_order": "ferromagnetic"}, "notes_on_the_results": {"notes": ["By Löwdin's projections in the DFT code, In's p orbital along the axis of Vzz holds 1.13 electrons, and the two across it 1.10 each on average. These counts move charge from anions to cations, so they compare only between sites with like neighbours, and to about 0.03 electron. In our tests an imbalance of under 0.2 electron followed the gradient poorly.", "At Ca, La and Mg, a coarser mesh of k-points may change the gradient by up to a quarter, or by 0.04 × 10²¹ V/m² where it is small."]}, "run_times": {"this_property": ["r²SCAN single point with electric field gradients (7 atoms, 2,048 k-points, spin-polarised): 2.5 min on 16 vCPUs (Intel Xeon).", "r²SCAN single point with electric field gradients on a coarser k-mesh as a check (7 atoms, 1,323 k-points, spin-polarised): 1.8 min on 4 vCPUs (Intel Xeon).", "r²SCAN single point, 2 runs (7 atoms, 500 k-points, spin-polarised): 21 to 28 s each on 16 vCPUs (AMD EPYC).", "Together these used 60 vCPU-minutes."]}}